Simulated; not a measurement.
{"formula": "Cd0.75Ge0.25Se", "space_group": "P6_3mc", "property": "random alloy", "of": {"alloy": "Cd1-xGexSe", "x": 0.25}, "method": {"name": "r²SCAN+rVV10 on a special quasirandom cell of 88 atoms, at 0 K and without the entropy of mixing; the gap is HSE06's without spin–orbit coupling, self-consistent on one k-point, plus what a dense mesh adds in the end members, and with degenerate band edges averaged", "program": "The DFT code, and icet 4.0 for the arrangement", "known_error": "In our tests on 14 alloys of tetrahedral semiconductors, the gap (with spin–orbit coupling, where that was calculated) was on average 0.2 eV narrower than the measured one (mostly at low temperature); and six alloys' interaction parameters lay on average 0.03 eV from those fitted to phase diagrams, usually above."}, "notes": ["The distances are means over each shared site's 4 nearest atoms in the structure that is given, and leave out any bond that the cell has formed since.", "The formation energy is relative to hcp Cd, diamond Ge and trigonal Se.", "Our list of phases has no other structure of this formula, so none was compared."], "caution": "Some of these results are doubtful; see the notes after them.", "structure": {"cell": {"a": 4.3, "c": 6.88}, "sites": [[{"Cd": 0.75, "Ge": 0.25}, "2b", "1/3", "2/3", 0], ["Se", "2b", "1/3", "2/3", 0.3787]], "relaxed_in": "r²SCAN+rVV10", "starting_structure": "one between the relaxed CdSe and GeSe, both begun in the structure of CdSe, which is a measured one from the Crystallography Open Database"}, "values": {"band_gap_eV": 1.5, "band_gap_with_spin_orbit_eV": null, "gap_type": null, "bowing_at_this_x_eV": null, "end_members_gaps_in_this_structure_eV": {"CdSe": 1.58}, "mixing_energy_meV_per_atom": 20.9, "interaction_parameter_eV_per_shared_site": 0.223, "formation_energy_eV_per_atom": -0.526, "density_g_per_cm3": 5.49, "volume_Å3_per_atom": 27.44, "volume_above_vegards_law_percent": -3.2, "mean_lengths_of_the_given_structures_bonds_Å": {"Cd–Se": 2.66, "Ge–Se": 2.72}}, "ground_state": {"method": "r²SCAN+rVV10", "program": "dft", "energy_above_hull_meV_per_atom": 79}, "notes_on_the_results": {"notes": ["The cell didn't keep the structure that is given, since its atoms moved up to 1.9 Å from their sites and it was strained by 5%, so its values are those of a distorted form.", "The valence top has only 8% of its weight at Γ and the conduction bottom has only 45% of its weight at Γ, unlike an end member's, so the gap counts as neither direct nor indirect. It may be narrower in a larger cell.", "The gap with spin–orbit coupling has no value, since the valence top's levels lie 0.10 eV apart in this cell, and the coupling moves them differently. Taken as it stands, the coupling's change of −0.03 eV would give 1.47 eV.", "The bowing has no value, since the end members' structures differ too much. Taken as they stand, the gaps would give 3.51 eV.", "That figure is of the gap at Γ, which is 1.58 eV in CdSe and 3.88 in GeSe.", "In the form that it relaxes to, GeSe has a gap of 1.12 eV.", "GeSe keeps this space group, but differs much from CdSe in its atoms' places or its cell's shape, and the mixing energy and Vegard's law are taken from that form.", "By a learned potential, GeSe would distort in this structure and gain 96 meV per atom. Its energy and volume leave that out, while the alloy's cell was free to distort, so the mixing energy may be too low, and the departure from Vegard's law may be the distortion's.", "Among measured and predicted phases the hull is of CdSe (P6_3mc) and GeSe (R-3m), and lies 58 meV per atom below those end members.", "The structure is the supercell's average, in CdSe's symmetry, and the atoms lie up to 1.92 Å from its sites. A learned potential took the relaxation's first steps, and DFT finished it.", "The GeSe on the hull lies 29 meV per atom below a measured form, which is in space group Pnma (COD 1528768)."]}, "run_times": {"this_property": ["r²SCAN+rVV10 single point, 7 runs (4 atoms): from 6 s (486 k-points) to 17 s (176 k-points) on 4 vCPUs (AMD EPYC), summing to 71 s.", "r²SCAN+rVV10 relaxation, 4 runs (4 atoms): from 6 s (108 k-points, 5 steps) to 15 s (245 k-points, 11 steps) on 4 vCPUs (AMD EPYC), summing to 39 s.", "r²SCAN+rVV10 relaxation (88 atoms, 2×2×2 k-mesh, 15 steps): 9.6 min on 16 vCPUs (AMD EPYC).", "r²SCAN+rVV10 single point with band energies, 6 runs (4 atoms): from 7 s (108 k-points, bands at 3 k-points) to 16 s (294 k-points, bands at 118 k-points) on 4 vCPUs, summing to 65 s.", "r²SCAN+rVV10 single point with band energies (88 atoms, 1 k-point, bands at 11 k-points): 2.3 min on 16 vCPUs (AMD EPYC).", "The learned potential PET-MAD, first guess at the structure, which DFT may not use (4 atoms): 11 s on 4 vCPUs (AMD EPYC).", "The learned potential PET-MAD, relaxations of the shaken end members, with the choice of their supercell (88 atoms): 2.4 min on 4 vCPUs (Intel Xeon).", "HSE06 single point with band energies, 4 runs (4 atoms, bands at 5 k-points): from 21 s to 26 s (both of those: 22 k-points) on 16 vCPUs (AMD EPYC), summing to 95 s.", "icet and the learned potential PET-MAD, search for a special quasirandom structure, and its relaxation to start DFT from (88 atoms): 2.1 min on 4 vCPUs (Intel Xeon).", "r²SCAN+rVV10+SOC single point with band energies, 2 runs (4 atoms, 22 k-points, bands at 5 k-points): 14 to 20 s each on 4 vCPUs (AMD EPYC).", "r²SCAN+rVV10+SOC single point with band energies (88 atoms, 1 k-point, bands at 1 k-point): 2.9 min on 16 vCPUs (AMD EPYC).", "HSE06 single point with unfolded bands (88 atoms, 1 k-point, bands at 4 k-points): 95 min on 32 vCPUs (AMD EPYC).", "Together these used 55 vCPU-hours.", "Its runs, timed or not, include those on its pure end members."]}}